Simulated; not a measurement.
{"formula": "C20H14BN", "space_group": "P2_1", "property": "refractive index and optical absorption", "method": {"name": "r²SCAN+rVV10 by independent particles, moved to HSE06's gap, without excitons, local fields, phonons or spin–orbit coupling", "program": "dft", "known_error": "In our tests on three crystals of molecules or rare-gas atoms the refractive index was 6 to 9% too high, partly because their relaxed cells are denser than the measured ones."}, "notes": ["Local fields, which are strong in a molecule or a molecular ion, would lower the index most along its bonds, and can halve the birefringence.", "The onsets rest on HSE06's gap, which is too narrow in such crystals, and leave out excitons, which lower a real edge and so take back much of that error, or reverse it. In our two tests, that gap lay 0.3 and 0.4 eV above the measured edge of absorption.", "Coordinates of k are in the reciprocal axes of the conventional cell.", "The remaining notes are on the crystal's structure and ground state.", "In a crystal of molecules, the gap in r²SCAN+rVV10 was typically 35 to 45% narrower than by G₀W₀ in our tests."], "structure": {"cell": {"a": 8.046, "b": 6.235, "c": 13.313, "beta": 94.58}, "sites": [["C", "2a", 0.031, 0.0035, 0.2651], ["C", "2a", 0.0402, 0.1247, 0.6377], ["C", "2a", 0.0653, 0.772, 0.4112], ["C", "2a", 0.0766, 0.3548, 0.7858], ["C", "2a", 0.1005, 0.9626, 0.3618], ["C", "2a", 0.1146, 0.5759, 0.9349], ["C", "2a", 0.1125, 0.1609, 0.7357], ["C", "2a", 0.1657, 0.6122, 0.0324], ["C", "2a", 0.2201, 0.0016, 0.7831], ["C", "2a", 0.2564, 0.4589, 0.0953], ["C", "2a", 0.2887, 0.0245, 0.8788], ["C", "2a", 0.2998, 0.5, 0.1964], ["C", "2a", 0.3025, 0.261, 0.0502], ["C", "2a", 0.3915, 0.3499, 0.2566], ["C", "2a", 0.3915, 0.1117, 0.1103], ["C", "2a", 0.414, 0.5499, 0.628], ["C", "2a", 0.4387, 0.1508, 0.2129], ["C", "2a", 0.4436, 0.3917, 0.3588], ["C", "2a", 0.4602, 0.7467, 0.5852], ["C", "2a", 0.4652, 0.5026, 0.7263], ["H", "2a", 0.0479, 0.7, 0.8923], ["H", "2a", 0.0649, 0.1519, 0.23], ["H", "2a", 0.0685, -0.0253, 0.6015], ["H", "2a", 0.1208, 0.7382, 0.4864], ["H", "2a", 0.1377, 0.7672, 0.0635], ["H", "2a", 0.1848, 0.0801, 0.3982], ["H", "2a", 0.2429, 0.8602, 0.7383], ["H", "2a", 0.2645, 0.651, 0.2296], ["H", "2a", 0.3368, 0.4368, 0.5832], ["H", "2a", 0.3685, 0.8974, 0.9104], ["H", "2a", 0.408, 0.5431, 0.391], ["H", "2a", 0.4287, 0.9603, 0.0782], ["H", "2a", 0.419, 0.7848, 0.5077], ["H", "2a", 0.4312, 0.3513, 0.7595], ["B", "2a", 0.2479, 0.2219, 0.9381], ["N", "2a", 0.1467, 0.3867, 0.8847]], "relaxed_in": "r²SCAN+rVV10", "starting_structure": "a measured one from the Crystallography Open Database"}, "values": {"refractive_index_at_long_wavelengths": 2.04, "electronic_permittivity": 4.16, "refractive_index_at_589_nm": 2.21, "refractive_index_at_589_nm_by_polarisation": {"at 22° from a": 1.7, "along b": 2.08, "at 26° from c": 2.73}, "birefringence_at_long_wavelengths": 0.795, "birefringence_at_589_nm": 1.033, "abbe_number": 6.5, "onset_of_direct_absorption_at_1_per_μm_eV": 2.93, "onset_above_band_gap_eV": 0.08, "onset_of_direct_absorption_at_10_per_μm_eV": 3.07, "direct_absorption_at_589_nm_per_μm": 0, "efficiency_of_an_ideal_solar_cell_0.5_μm_thick_by_direct_absorption_percent": 5.0}, "ground_state": {"method": "r²SCAN+rVV10", "program": "dft", "energy_above_hull_meV_per_atom": 192, "magnetic_order": "none"}, "notes_on_the_results": {"notes": ["Every transition is moved up by 0.59 eV, which makes the least direct gap 2.93 eV, as in HSE06. The band gap in HSE06 is 2.85 eV, and without phonons nothing is absorbed between the two.", "The transition across r²SCAN+rVV10's least direct gap, at a point near k = (0.27, 0, −0.4), is weak: its Kane energy 2|p|²/m is 0.26 eV, as a mean over polarisations. The first transition at that point whose mean Kane energy is 1 eV or more lies 0.78 eV higher.", "The polarisations' onsets lie close together: their spread, from where one reaches 1 per μm to where all do, is 0.07 eV.", "Up to 10 eV, the mean ε₂, smoothed by 0.1 eV, has 6 peaks, of which the lowest in energy and the most prominent are 2.4 at 3.1 eV, 13 at 3.8 eV, 3.8 at 5.0 eV and 2.9 at 6.0 eV.", "Sunlight (AM1.5G) offers 2.8 mA/cm² above the band gap of 2.85 eV, of which a film 500 nm thick on a mirror, with no reflection at its front, absorbs 2.1 by direct transitions. With only the radiative loss of a perfect absorber with that gap, a film's efficiency would be 5.0%.", "The remaining notes are on the crystal's structure and ground state.", "Its volume ends 5% smaller than in the measured structure from which it began. The calculation leaves out thermal and zero-point expansion."]}, "run_times": {"this_property": ["HSE06 single point with band energies (72 atoms, 18 k-points, bands at 7 k-points): 33 s on 32 vCPUs (AMD EPYC).", "r²SCAN+rVV10 single point with independent-particle optics (72 atoms, 32 k-points, 16-point k-mesh for the optics, 268 bands, k·p interpolation between the k-points): 45 s on 16 vCPUs (AMD EPYC).", "r²SCAN+rVV10 single point with independent-particle optics (72 atoms, 32 k-points, 1 k-point for the optics, 92 empty bands): 42 s on 16 vCPUs (AMD EPYC).", "Together these used 41 vCPU-minutes."]}}